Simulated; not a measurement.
{"formula": "AcCoH6", "space_group": "R-3m", "property": "relaxed structure and formation energy", "method": {"name": "r²SCAN", "program": "dft", "known_error": "On compounds other than oxides and halides in our tests, it missed measured formation enthalpies by 0.06 eV per atom and volumes by 1.6% on average."}, "notes": ["A learned potential took the relaxation's first steps, and DFT finished it. No distortion of lower symmetry was looked for, except any that an order of spins or orbitals brings, so the crystal may be unstable against one.", "The values with spin–orbit coupling rest on a further run, with no atom moved. All the others leave it out.", "The hull is built from a list of measured and predicted phases of these elements, in the same method. Most of those were relaxed by a learned potential and then loosely by DFT, which in a few left the potential's cell as it was.", "In our tests the cohesive energies of 22 transition metals missed by 0.4 eV per atom on average, and a compound carries its elements' errors in proportion.", "The formation energy leaves out zero-point energy, which matters with so much hydrogen.", "The formation energy is relative to fcc Ac, ferromagnetic fcc Co (lower in r²SCAN than its usual form) and H₂ molecules.", "Our list of phases has no other structure of this formula, so none was compared.", "Actinium has no stable isotope, so this crystal is radioactive.", "The gap in r²SCAN is typically 20 to 30% too narrow, by our tests."], "structure": {"cell": {"a": 4.683, "c": 11.706}, "sites": [["Ac", "3a", 0, 0, 0], ["Co", "3b", 0, 0, 0.5], ["H", "18h", 0.1572, 0.8428, 0.4294]], "relaxed_in": "r²SCAN", "before_relaxation": {"source": "a calculated one from the Alexandria database", "space_group": "R-3m", "cell": {"a": 4.67, "c": 11.525}, "sites": [["Ac", "3a", 0, 0, 0], ["Co", "3b", 0, 0, 0.5], ["H", "18h", 0.1607, 0.8393, 0.4293]]}}, "values": {"formation_energy_eV_per_atom": -0.491, "energy_above_hull_meV_per_atom": 0, "cohesive_energy_eV_per_atom": 3.27, "band_gap_eV": 2.19, "gap_is_direct": false, "least_direct_gap_eV": 2.3, "density_g_per_cm3": 6.54, "volume_Å3_per_atom": 9.26, "magnetic_order": "none", "formation_energy_with_spin_orbit_eV_per_atom": -0.489, "band_gap_with_spin_orbit_eV": 2.19, "least_direct_gap_with_spin_orbit_eV": 2.3, "dimensions_of_bonding": 3, "is_polar": false, "nearest_neighbours_Å": {"Co–H": 1.52, "Ac–H": 2.6}, "neighbours": {"Ac": "18 H (12 at 2.60 and 6 at 3.12 Å) and 6 Co at 3.33 Å", "Co": "6 H at 1.52 Å and 6 Ac at 3.33 Å [CoH₆ octahedron, angles 87 to 93°]", "H": "1 Co at 1.52 Å and 3 Ac (2 at 2.60 and 1 at 3.12 Å)"}, "lowest_mixture_of_other_formulas": [{"formula": "AcH3", "space_group": "Fm-3m", "share_of_atoms": 0.5, "formation_energy_eV_per_atom": -0.675, "structure_is_from": "the Materials Project"}, {"formula": "H2", "share_of_atoms": 0.375}, {"formula": "Co", "share_of_atoms": 0.125}], "energy_above_that_mixture_meV_per_atom": -153}, "notes_on_the_results": {"notes": ["Through its 18 H, Ac shares faces with 6 Ac and 6 Co, and edges with 6 Ac. Through its 6 H, Co shares faces with 6 Ac.", "The relaxed crystal is itself among the listed phases, one from OQMD.", "No moments survive from a start with parallel spins.", "The band gap is indirect, from a point near k = (0.3, 0.04, 1.26) to the zone-boundary point k = (0, 0.5, 1). The least direct gap lies at the zone-boundary point k = (0, 0.5, 1). Here k is in the reciprocal axes of the conventional cell."]}, "run_times": {"relaxation_and_ground_state": ["The learned potential PET-OMat, first guess at the structure, which DFT may not use (8 atoms): 10 s on 4 vCPUs (AMD EPYC).", "r²SCAN single point, 3 runs (8 atoms): from 3 s (108 k-points) to 9 s (5×5×5 k-mesh, spin-polarised) on 4 vCPUs (AMD EPYC), summing to 19 s.", "r²SCAN relaxation (8 atoms, 5×5×5 k-mesh, 8 steps): 17 s on 4 vCPUs (AMD EPYC).", "r²SCAN single point with band energies, 3 runs (8 atoms, 5×5×5 k-mesh): from 2 s (bands at 28 k-points) to 4 s (bands at 102 k-points) on 4 vCPUs (AMD EPYC), summing to 8 s.", "r²SCAN+SOC single point with band energies (8 atoms, 108 k-points, bands at 12 k-points): 13 s on 4 vCPUs (AMD EPYC).", "Together these used 4.5 vCPU-minutes."]}}